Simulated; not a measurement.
{"formula": "LaCuAuSn2", "space_group": "P4/nmm", "property": "Mössbauer parameters", "of": {"nucleus": "197Au"}, "method": {"name": "r²SCAN", "program": "dft", "known_error": "Those of linear gold(I) were 11 to 38% too small, and those of square-planar gold(III) up to 1.9 mm/s off, most of all where the measured one is near zero."}, "notes": ["Spin–orbit coupling is left out, which can move the gradients at and beside Au and Sn. In our tests it moved some heavy elements' by next to nothing, and Bi's in Bi₂Se₃ by over half."], "values": {"sites": {"Au": {"isomer_shift_mm_per_s": null, "quadrupole_splitting_mm_per_s": -1.1, "Vzz_1e21_V_per_m2": -10.3, "asymmetry": 0, "Vzz_axis": "along c"}}}, "structure": {"origin_choice": 2, "cell": {"a": 4.622, "c": 10.665}, "sites": [["La", "2c", 0.25, 0.25, 0.2493], ["Cu", "2c", 0.25, 0.25, 0.622], ["Au", "2a", 0.75, 0.25, 0], ["Sn", "2b", 0.75, 0.25, 0.5], ["Sn", "2c", 0.25, 0.25, 0.8584]], "relaxed_in": "r²SCAN", "starting_structure": "a calculated one from the Open Quantum Materials Database"}, "ground_state": {"method": "r²SCAN", "program": "dft", "energy_above_hull_meV_per_atom": 0, "magnetic_order": "none"}, "notes_on_the_results": {"notes": ["The parameters are for atoms at rest. Velocities are for the γ ray of 77.3 keV. The splitting has the sign of eQVzz, for the ground level's tabulated quadrupole moment Q of +547 mb (Stone, IAEA, INDC(NDS)-0833, 2021).", "At Au the isomer shift comes out as +2.26 mm/s.", "By Löwdin's projections in the DFT code, Au's d orbitals hold 9.65 electrons, and dxy + dx²−y² − (dxz + dyz)/2 − dz² is +0.03, with z along the axis of Vzz. These counts move charge from anions to cations, so they compare only between sites with like neighbours, and to about 0.03 electron. A positive imbalance makes Vzz more positive, but uneven p orbitals, which aren't counted, often outweigh it.", "The isomer shift is against a source in Pt, from the density at the nucleus by a straight line that is fitted to the measured shifts of 12 sites. It misses those by nearly a fifth of their range, so the shift isn't given as a value."]}, "run_times": {"this_property": ["r²SCAN single point with electric field gradients (10 atoms, 1,690 k-points): 2.5 min on 4 vCPUs (Intel Xeon).", "r²SCAN single point with electric field gradients on a coarser k-mesh as a check (10 atoms, 784 k-points): 59 s on 4 vCPUs (Intel Xeon).", "r²SCAN single point (10 atoms, 384 k-points): 38 s on 4 vCPUs (AMD EPYC).", "Together these used 16 vCPU-minutes."]}}